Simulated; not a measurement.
{"formula": "LiSr2PaS5", "space_group": "Cmc2_1", "property": "orbital make-up of the electronic states", "method": {"name": "r²SCAN+rVV10, with Löwdin's projections of the states", "program": "our DFT code", "known_error": "In our tests on 61 crystals, our DFT code and VASP agreed within 0.05 eV on a centre and 1 point on a share nine times in ten, but another choice of orbitals often changes a share by 10 to 60% of itself, and typically moves a centre by 0.1 eV, or by 0.3 for an early metal's d and 0.7 for a metal's p."}, "notes": ["Our DFT code projects the states on free atoms' orbitals, made orthogonal by Löwdin's method, and our own script averages over energy, so counts and shares are approximate.", "A shell's centre is the mean energy of the middle 80% of its filled states, over all its element's atoms, and its marks are the means around their 10% and 90% points. Its count includes its share of the bonds, so a formally empty shell has one too.", "Energies are from the valence-band top, and states are counted down to −12 eV, or −17 for Pa 6d and S 3p. A shell may have gaps between its marks, so its centre is a mean and needn't be a level. Weight in a distant band can pull a mark far out, and the centre too.", "In reality the 5f states of Pa are much changed by spin–orbit coupling and by correlation, which are left out, so their figures are only a rough guide.", "The shares of the highest filled and the lowest empty state are means over any states that are degenerate with them. Those within 0.3 eV can differ, since a flatter band nearby can outweigh that state.", "The rest of the states lies in shells that aren't named, such as most elements' outer s, or in no orbital, as between the atoms. Most metals' empty p shells aren't projected on, so their neighbours' counts and shares take in part of that weight.", "The empty d shell of Sr is projected on for the shares, and not for the counts.", "The d shells of Sr and Pa are wide enough to take in part of the neighbours' states, so their weight in the filled states can be too high.", "The remaining notes are on the crystal's structure and ground state.", "Few compounds of Pa have been made, so a missing competing phase is likelier than usual.", "The gap in r²SCAN+rVV10 is typically 20 to 30% too narrow, by our tests.", "With spin–orbit coupling a gap in r²SCAN+rVV10 is usually too narrow, so it needn't be nearer the real one than the gap without."], "values": {"filled_shells": {"Pa 6d": {"electrons_per_atom": 2.8, "centre_eV": null, "lower_mark_eV": null, "upper_mark_eV": -1.6}, "Pa 5f": {"electrons_per_atom": 1.7, "centre_eV": -1.43, "lower_mark_eV": -3.4, "upper_mark_eV": -0.4}, "S 3p": {"electrons_per_atom": 4.9, "centre_eV": -1.71, "lower_mark_eV": -3.2, "upper_mark_eV": -0.4}}, "shares_within_0.3_eV_of_the_valence_band_top_percent": {"S 3p": 84, "Sr 4d": 5, "Pa 5f": 5, "Pa 6d": 2, "the rest": 4}, "shares_within_0.3_eV_of_the_conduction_band_bottom_percent": {"Pa 5f": 92, "Pa 6d": 3, "S 3p": 2, "Sr 4d": 2, "the rest": 1}, "shares_of_the_highest_filled_state_percent": {"S 3p": 90, "Sr 4d": 4, "Pa 6d": 3, "Pa 5f": 1, "the rest": 2}, "shares_of_the_lowest_empty_state_percent": {"Pa 5f": 96, "Sr 4d": 1, "S 3p": 1, "the rest": 2}}, "structure": {"cell": {"a": 4.095, "b": 16.976, "c": 12.446}, "sites": [["Li", "4a", 0, 0.0484, 0], ["Sr", "4a", 0, 0.3816, 0.1387], ["Sr", "4a", 0, 0.4044, 0.7714], ["Pa", "4a", 0, 0.289, 0.4322], ["S", "4a", 0, -0.0006, 0.1741], ["S", "4a", 0, 0.1365, 0.4484], ["S", "4a", 0, 0.1994, 0.071], ["S", "4a", 0, 0.2208, 0.7891], ["S", "4a", 0, 0.4356, 0.4001]], "relaxed_in": "r²SCAN+rVV10", "starting_structure": "a calculated one from the Alexandria database"}, "ground_state": {"method": "r²SCAN+rVV10", "program": "our DFT code", "energy_above_hull_meV_per_atom": 21, "magnetic_order": "none"}, "notes_on_the_results": {"notes": ["Part of Pa 6d lies far down, among the s bands, which pull its lower mark down to −11.9 eV, and can pull its centre too, which comes out at −4.39 eV, so neither is given as a value."]}, "run_times": {"this_property": ["Our DFT code, r²SCAN+rVV10 single point with density of states, 2 runs (18 atoms, 147 k-points, 980-point k-mesh for the density of states): 2.5 to 2.7 min each on 16 vCPUs (Intel Xeon).", "Of these, the runs added for the analysis of the shells (methods run: r²SCAN+rVV10) used 43 vCPU-minutes.", "Of these, the runs added for the analysis of the band edges (methods run: r²SCAN+rVV10) used 40 vCPU-minutes.", "A calculation may also rest on runs that weren't added for it."]}}